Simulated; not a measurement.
{"formula": "GeO2", "crystal": "rutile GeO2", "space_group": "P4_2/mnm", "property": "how much a point defect lowers the lattice thermal conductivity", "of": {"defect": "S on O's site", "site": "4f (0.3057, 0.3057, 0)", "charge": 0, "unpaired_electrons": 0, "guest's_distance_from_that_site_in_r²SCAN_Å": 0.29, "masses_amu": {"S": 32.1, "O": 16.0}, "1e20_per_cm3_as_percent_of_the_atoms": 0.094}, "series": ["Defects on O's site in rutile GeO2, at a charge of 0, as scatterers of heat", "S on O's site in rutile GeO2, at each charge, as a scatterer of heat", "S on O's site in different crystals, at a charge of 0, as a scatterer of heat"], "method": {"programs": "VASP 6.6.1 for the forces, phono3py 4.13 for three-phonon scattering and the Boltzmann equation, FourPhonon 1.3 for four-phonon scattering, and our own scripts for the sum over the three lowest branches, isotope scattering (by Tamura's formula), relaxations, force constants and T-matrix", "steps": ["The defect's spin and starting structure were taken from a separate search of ours in VASP, among several structures. By that search's energies in r²SCAN, set against HSE06's band edges, this is its stable charge for Fermi levels from 1.48 to 3.76 eV above the valence-band top, in a gap of 3.76 eV.", "It was relaxed in r²SCAN in supercells of 72 and 192 sites, and from r²SCAN's structure in HSE06 and in PBEsol in 72, each at that method's own lattice constants. Its distances and stretching constants are given for the large supercell in r²SCAN, and for the small one in the other two.", "In each of those, force constants were calculated for the guest and its first neighbours, and for any far-moved or spin-bearing atoms and their neighbours, by moves of ±0.02 Å, with symmetry used for equivalent atoms. In r²SCAN's small supercell that was done for the nearest 17 atoms, out to about the second neighbours, and every method takes the outer ones' part from there. HSE06 and PBEsol take the change from the small supercell to the large one from r²SCAN. Further out, to about 8 Å, the change in the force constants comes from the defect's strain and the pure crystal's third-order constants.", "Each phonon's rate of scattering is the T-matrix's, which holds to all orders for one defect in an endless crystal (after Mingo and others, 2010). It's averaged over the defect's orientations, multiplied by the concentration, and added to the phonon's other rates. A rate that is given for a frequency is a weighted mean over the phonons within about 12% of it, each scaled to it as the fourth power (or within about 20% and as the square, for the pure crystal's). So near a sharp resonance it can be far from the rate at that very frequency. Mass and bonds interfere, so their separate parts don't add up to the whole. A resonance here is a frequency at which one scattering channel's phase shift rises through an odd multiple of π/2, where that channel scatters as strongly as it can. It may be sharp or very broad, and is counted only if the shift goes on by at least 0.1π before it falls back. The shifts are found with the crystal's spectrum smoothed over about 0.2% of its highest frequency, so a resonance that needs a sharper feature of that spectrum, such as a flat band's edge, isn't counted. In 200 tests on coarser grids of frequencies and wavevectors, 96% gave the same result within 3%. In the others the lowest resonance moved by up to 60%, or was found on only one grid.", "The pure crystal was relaxed in each method, at 0 K and with no thermal expansion. HSE06's was relaxed in r²SCAN with the hybrid's change in the forces and stress added, as found in a supercell of 72 atoms.", "Its harmonic force constants come from moving each atom by ±0.02 Å, in r²SCAN in a supercell of 192 atoms. HSE06's and PBEsol's are those, plus the method's own difference from r²SCAN in 72 atoms. Each supercell has one k-point, away from Γ, and a cutoff of 420 eV. The host's Ge has its d shell in the PAW core. The dipoles' long-range part has VASP's Born charges in PBEsol, and the electronic permittivity in r²SCAN from our DFT code. It's multiplied by 1.07 in HSE06 and 0.89 in PBEsol, as fitted to their distant force constants.", "Its third- and fourth-order constants were fitted to the forces in small, randomly shaken supercells, in r²SCAN and in PBEsol. HSE06 has no fit of its own. It takes r²SCAN's, with the third order multiplied by 0.98, the ratio of the two methods' cubic forces in one shaken supercell.", "The conductivity is the lattice's alone, with three-phonon, four-phonon and natural isotope scattering, and is a mean over directions unless one is named. Relaxation times were summed over a mesh of 5,625 wavevectors, except in the three lowest branches, which our own script summed over 6,000 distinct ones that crowd towards Γ. There the three- and four-phonon rates are interpolated, with the three-phonon ones near Γ calculated on meshes two and four times as fine. For longer waves than were calculated, both are taken to fall as the square of the frequency. What the full solution of the Boltzmann equation adds to the relaxation times' result was taken from a mesh of 1,053 wavevectors, and the tunnelling between branches was added."], "known_error": "This method missed our pass mark against measurements at 300 K. For 11 impurities that give few free carriers, r²SCAN's added thermal resistivity is typically off by a factor of 1.6, either way, where the mark was 1.5. The worst three are off by 2.5 to 3, and the conductivity itself typically by 22%. Of 21 pairs of their samples that differ clearly, 15 are in the right order. A twelfth impurity gave no result. No oxide is in that check. The change in the force constants is cut off beyond the nearest atoms, in every method alike. Against r²SCAN's own forces for a frozen sound wave, on ten dopants, that put the bonds' part of the scattering off by about 10% in the middle of the acoustic band, and by a typical factor of 1.5 (2.7 at worst) at the lowest frequencies tested, either way. Against published calculations of 12 defects, r²SCAN's added resistivity is within 40% for nine. For three shallow dopants it's about two to four times smaller than theirs, which we haven't explained."}, "results": {"r²SCAN": {"mean_conductivity_at_300_K_W_per_m_K": {"pure": 53.2, "1e17 per cm³": 53.2, "1e18 per cm³": 53.0, "1e19 per cm³": 51.3, "1e20 per cm³": 41.5, "1e21 per cm³": 20.2}, "defects_per_cm3_that_lower_it_by": {"a tenth": 3.3e+19, "half": 5e+20}, "with_1e20_defects_per_cm3": {"fall_at_300_K_percent": 22, "added_thermal_resistivity_at_300_K_m_K_per_kW": 5.3, "conductivity_at_300_K_with_part_of_the_scattering_W_per_m_K": {"the change of mass alone": 51.9, "the change of the bonds alone": 40.8}, "other_conductivities_W_per_m_K": {"across c, at 300 K": {"pure": 44.8, "with_defects": 34.3}, "along c, at 300 K": {"pure": 69.9, "with_defects": 55.8}, "at 200 K": {"pure": 94.8, "with_defects": 63.9}, "at 400 K": {"pure": 36.8, "with_defects": 30.7}, "at 600 K": {"pure": 22.9, "with_defects": 20.3}, "with boundaries that limit free paths to 20 nm, at 300 K": {"pure": 15.3, "with_defects": 13.4}, "with boundaries that limit free paths to 100 nm, at 300 K": {"pure": 28.5, "with_defects": 22.9}, "with boundaries that limit free paths to 1000 nm, at 300 K": {"pure": 43.2, "with_defects": 33.0}}, "below_which_half_of_the_heat_is_carried_by_relaxation_times_at_300_K": {"frequency_THz": {"pure": 4.1}, "free_path_nm": {"pure": 68}}, "mean_scattering_rates_of_phonons_at_300_K_per_ns": {"1.5 THz": {"by_the_defects": 0.88, "by_their_mass_alone": 0.0076, "by_their_bonds_alone": 0.74, "in_the_pure_crystal": 12}, "2 THz": {"by_the_defects": 3.6, "by_their_mass_alone": 0.024, "by_their_bonds_alone": 2.5, "in_the_pure_crystal": 22}, "3 THz": {"by_the_defects": 110, "by_their_mass_alone": 0.12, "by_their_bonds_alone": 27, "in_the_pure_crystal": 47}, "4 THz": {"by_the_defects": 27, "by_their_mass_alone": 0.4, "by_their_bonds_alone": 72, "in_the_pure_crystal": 77}, "6 THz": {"by_the_defects": 73, "by_their_mass_alone": 8.2, "by_their_bonds_alone": 78, "in_the_pure_crystal": 200}, "8 THz": {"by_the_defects": 54, "by_their_mass_alone": 25, "by_their_bonds_alone": 66, "in_the_pure_crystal": 260}}}, "lowest_resonance": {"frequency_THz": 3.1}, "the_guest's_neighbours": [{"to": "3 Ge", "distance_Å": 2.13, "stretching_constant_eV_per_Å2": 16.8}], "O's_neighbours_in_the_pure_crystal": [{"to": "2 Ge", "distance_Å": 1.89, "stretching_constant_eV_per_Å2": 8.7}, {"to": "1 Ge", "distance_Å": 1.91, "stretching_constant_eV_per_Å2": 6.1}], "principal_stiffnesses_against_moving_that_atom_alone_eV_per_Å2": {"S": [4.7, 28.5, 45.0], "O in the pure crystal": [7.6, 22.4, 30.5]}}, "HSE06": {"mean_conductivity_at_300_K_W_per_m_K": {"pure": 51.7, "1e17 per cm³": 51.6, "1e18 per cm³": 51.5, "1e19 per cm³": 49.9, "1e20 per cm³": 40.9, "1e21 per cm³": 20.5}, "defects_per_cm3_that_lower_it_by": {"a tenth": 3.6e+19, "half": 5.5e+20}, "with_1e20_defects_per_cm3": {"fall_at_300_K_percent": 21, "added_thermal_resistivity_at_300_K_m_K_per_kW": 5.1, "conductivity_at_300_K_with_part_of_the_scattering_W_per_m_K": {"the change of mass alone": 50.4, "the change of the bonds alone": 40.4}, "other_conductivities_W_per_m_K": {"across c, at 300 K": {"pure": 43.1, "with_defects": 33.5}, "along c, at 300 K": {"pure": 68.7, "with_defects": 55.5}, "at 200 K": {"pure": 91.6, "with_defects": 63.1}, "at 400 K": {"pure": 35.8, "with_defects": 30.2}, "at 600 K": {"pure": 22.4, "with_defects": 20.1}, "with boundaries that limit free paths to 20 nm, at 300 K": {"pure": 15.3, "with_defects": 13.4}, "with boundaries that limit free paths to 100 nm, at 300 K": {"pure": 27.9, "with_defects": 22.6}, "with boundaries that limit free paths to 1000 nm, at 300 K": {"pure": 42.1, "with_defects": 32.6}}, "below_which_half_of_the_heat_is_carried_by_relaxation_times_at_300_K": {"frequency_THz": {"pure": 4.1}, "free_path_nm": {"pure": 66}}, "mean_scattering_rates_of_phonons_at_300_K_per_ns": {"1.5 THz": {"by_the_defects": 0.67, "by_their_mass_alone": 0.0075, "by_their_bonds_alone": 0.58, "in_the_pure_crystal": 13}, "2 THz": {"by_the_defects": 2.7, "by_their_mass_alone": 0.024, "by_their_bonds_alone": 2.0, "in_the_pure_crystal": 22}, "3 THz": {"by_the_defects": 77, "by_their_mass_alone": 0.12, "by_their_bonds_alone": 20, "in_the_pure_crystal": 49}, "4 THz": {"by_the_defects": 32, "by_their_mass_alone": 0.38, "by_their_bonds_alone": 77, "in_the_pure_crystal": 82}, "6 THz": {"by_the_defects": 74, "by_their_mass_alone": 6.7, "by_their_bonds_alone": 80, "in_the_pure_crystal": 220}, "8 THz": {"by_the_defects": 54, "by_their_mass_alone": 25, "by_their_bonds_alone": 67, "in_the_pure_crystal": 270}}}, "lowest_resonance": {"frequency_THz": 3.2}, "the_guest's_neighbours": [{"to": "2 Ge", "distance_Å": 2.12, "stretching_constant_eV_per_Å2": 17.4}, {"to": "1 Ge", "distance_Å": 2.12, "stretching_constant_eV_per_Å2": 16.4}], "O's_neighbours_in_the_pure_crystal": [{"to": "2 Ge", "distance_Å": 1.88, "stretching_constant_eV_per_Å2": 8.5}, {"to": "1 Ge", "distance_Å": 1.91, "stretching_constant_eV_per_Å2": 5.4}], "principal_stiffnesses_against_moving_that_atom_alone_eV_per_Å2": {"S": [4.9, 28.8, 44.8], "O in the pure crystal": [7.9, 22.5, 30.4]}}, "PBEsol": {"mean_conductivity_at_300_K_W_per_m_K": {"pure": 44.9, "1e17 per cm³": 44.8, "1e18 per cm³": 44.7, "1e19 per cm³": 43.6, "1e20 per cm³": 36.0, "1e21 per cm³": 19.2}, "defects_per_cm3_that_lower_it_by": {"a tenth": 4.1e+19, "half": 6.4e+20}, "with_1e20_defects_per_cm3": {"fall_at_300_K_percent": 20, "added_thermal_resistivity_at_300_K_m_K_per_kW": 5.5, "conductivity_at_300_K_with_part_of_the_scattering_W_per_m_K": {"the change of mass alone": 43.7, "the change of the bonds alone": 36.2}, "other_conductivities_W_per_m_K": {"across c, at 300 K": {"pure": 37.7, "with_defects": 30.0}, "along c, at 300 K": {"pure": 59.1, "with_defects": 48.1}, "at 200 K": {"pure": 78.8, "with_defects": 55.9}, "at 400 K": {"pure": 31.2, "with_defects": 26.7}, "at 600 K": {"pure": 19.5, "with_defects": 17.6}, "with boundaries that limit free paths to 20 nm, at 300 K": {"pure": 13.9, "with_defects": 12.0}, "with boundaries that limit free paths to 100 nm, at 300 K": {"pure": 25.1, "with_defects": 20.2}, "with boundaries that limit free paths to 1000 nm, at 300 K": {"pure": 37.1, "with_defects": 29.0}}, "below_which_half_of_the_heat_is_carried_by_relaxation_times_at_300_K": {"frequency_THz": {"pure": 4.0}, "free_path_nm": {"pure": 59}}, "mean_scattering_rates_of_phonons_at_300_K_per_ns": {"1.5 THz": {"by_the_defects": 0.46, "by_their_mass_alone": 0.0096, "by_their_bonds_alone": 0.43, "in_the_pure_crystal": 17}, "2 THz": {"by_the_defects": 1.6, "by_their_mass_alone": 0.03, "by_their_bonds_alone": 1.4, "in_the_pure_crystal": 29}, "3 THz": {"by_the_defects": 14, "by_their_mass_alone": 0.16, "by_their_bonds_alone": 9.8, "in_the_pure_crystal": 55}, "4 THz": {"by_the_defects": 76, "by_their_mass_alone": 0.53, "by_their_bonds_alone": 60, "in_the_pure_crystal": 94}, "6 THz": {"by_the_defects": 75, "by_their_mass_alone": 17, "by_their_bonds_alone": 83, "in_the_pure_crystal": 220}, "8 THz": {"by_the_defects": 62, "by_their_mass_alone": 18, "by_their_bonds_alone": 76, "in_the_pure_crystal": 240}}}, "lowest_resonance": {"frequency_THz": 3.9}, "the_guest's_neighbours": [{"to": "3 Ge", "distance_Å": 2.15, "stretching_constant_eV_per_Å2": 15.2}, {"to": "1 O", "distance_Å": 2.64, "stretching_constant_eV_per_Å2": 5.1}], "O's_neighbours_in_the_pure_crystal": [{"to": "2 Ge", "distance_Å": 1.9, "stretching_constant_eV_per_Å2": 8.0}, {"to": "1 Ge", "distance_Å": 1.93, "stretching_constant_eV_per_Å2": 5.4}, {"to": "1 O", "distance_Å": 2.44, "stretching_constant_eV_per_Å2": 6.6}], "principal_stiffnesses_against_moving_that_atom_alone_eV_per_Å2": {"S": [6.2, 24.1, 38.4], "O in the pure crystal": [6.3, 20.3, 27.6]}}}, "agreement": "At 300 K, 1e20 of these defects per cm³ lower the mean conductivity by 22% in r²SCAN, 21% in HSE06 and 20% in PBEsol. So the methods agree closely on the added resistivity, whose largest value is 1.07 times the smallest. Beside that of the O that it replaces, the guest's mean stiffness is 29% higher in r²SCAN, 29% higher in HSE06 and 27% higher in PBEsol. In every method the change of the bonds alone scatters more than that of mass. The lowest resonance is at 3.1 THz in r²SCAN, 3.2 THz in HSE06 and 3.9 THz in PBEsol.", "structure": {"host": {"cell_in_Å": {"r²SCAN": {"a": 4.421, "c": 2.888}, "HSE06": {"a": 4.417, "c": 2.879}, "PBEsol": {"a": 4.449, "c": 2.909}}, "sites_in_r²SCAN": [["Ge", "2a", 0.0, 0.0, 0.0], ["O", "4f", 0.3057, 0.3057, 0.0]], "starting_structure": "a measured one from the Crystallography Open Database"}, "the_guest's_place_in_r²SCAN_as_fractions_of_the_cell": [0.247, 0.335, 0.0], "nearby_atoms_in_r²SCAN_in_Å_from_the_guest_with_x_along_a_and_y_in_the_plane_of_a_and_b": [["S", 0.0, 0.0, 0.0], ["Ge", -1.25, -1.72, 0.0], ["Ge", 1.23, 0.8, 1.54], ["Ge", 1.23, 0.8, -1.54], ["O", 2.04, 1.62, 0.0], ["O", -2.06, -0.73, 1.48], ["O", -2.06, -0.73, -1.48], ["O", -0.17, 2.2, 1.49], ["O", -0.17, 2.2, -1.49], ["O", -0.29, -2.43, 1.48], ["O", -0.29, -2.43, -1.48], ["O", -2.43, 1.58, 0.0], ["O", 0.27, -0.12, 2.93], ["O", 0.27, -0.12, -2.93], ["O", 2.51, -0.6, 1.47], ["O", 2.51, -0.6, -1.47], ["Ge", -1.07, 2.96, 0.0]]}, "notes": {"on all the methods": ["These values are for this defect alone, spread at random, with no clusters or precipitates. The higher concentrations may be far more than the crystal can dissolve.", "Spin–orbit coupling is left out.", "In r²SCAN, the added resistivity at 1e20 per cm³ changes by 1.4% without the finest mesh of wavevectors, by relaxation times, and by 3.6% if the second neighbours' own force constants come from the strain alone.", "The pure crystal's own force constants and scattering rates were calculated once beforehand, in 280 core-hours, which the runs below leave out."]}, "run_times": ["r²SCAN relaxation in VASP (72 atoms): 447 s on 16 vCPUs (AMD EPYC).", "r²SCAN force constants in VASP, 2 runs (72 atoms): 482 to 1,943 s each on 16 vCPUs (AMD EPYC).", "the change in the force constants, and the supercell's stability, 4 runs: 1 to 2 s each on 4 vCPUs (AMD EPYC, Intel Xeon).", "r²SCAN relaxation in VASP (192 atoms): 855 s on 32 vCPUs (AMD EPYC).", "r²SCAN force constants in VASP, 3 runs (192 atoms): 968 to 1,766 s each on 32 vCPUs (AMD EPYC, Intel Xeon).", "the T-matrix, and the Boltzmann equation in phono3py, 3 runs: 238 to 290 s each on 16 vCPUs (AMD EPYC, Intel Xeon).", "the scattering's phase shifts, for any resonances, 3 runs: 48 to 54 s each on 16 vCPUs (AMD EPYC).", "HSE06 relaxation in VASP (72 atoms): 663 s on 16 vCPUs (AMD EPYC).", "HSE06 force constants in VASP (72 atoms): 2,661 s on 16 vCPUs (Intel Xeon).", "PBEsol relaxation in VASP (72 atoms): 171 s on 16 vCPUs (Intel Xeon).", "PBEsol force constants in VASP (72 atoms): 605 s on 16 vCPUs (AMD EPYC)."]}